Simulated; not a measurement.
{"formula": "CuGeAsS", "space_group": "R3m", "property": "point defect", "of": {"defect": "Sb on Ge's site"}, "method": {"name": "HSE06 supercell at one k-point, with the atoms held where r²SCAN left them after a search in PBEsol, and corrected for its size", "program": "VASP 6.6.1, with our DFT code for the band gap and the permittivities, and pydefect 0.10.1 for the correction", "known_error": "Twenty donors' levels were 0.13 eV from measured ones on average, but the eight deeper than 0.1 eV were 0.3 off and the worst 1.2; those tests had no host whose gap r²SCAN closes."}, "notes": ["Charges from +1 to −1 were calculated, in a supercell of 48 atoms whose images lie 10.2 Å apart. There, at one mean-value k-point, away from Γ, VASP relaxed ten defect structures with PBEsol, and then, with r²SCAN, the best at each charge that the defect held. A relaxation stops, often at its first step in the second functional, once it is predicted to gain under 4 meV more in the first or 8 meV in the second, and that gain is counted. One that runs out of steps may have up to 50 meV left. The size correction (after Kumagai and Oba) uses a static permittivity of 11.7 to 11.8 by axis, from our DFT code's perturbation theory with r²SCAN. That functional gives this crystal next to no gap, so the permittivity is a rough one, from a coarse k-mesh that avoids the points of high symmetry, and with the response to a field in HSE06.", "Only the nearest neighbours are listed, so longer bonds may be left out.", "The remaining notes are on the crystal's structure and ground state.", "r²SCAN puts Cu's and Ag's filled d levels too high, so such a compound's gap is typically 0.6 to 1.1 eV too narrow, and can close."], "caution": "Some of these results are doubtful; see the notes after them.", "values": {"host_band_gap_eV": 0.39, "stable_charges": [1, 0], "further_charges_may_be_stable": true, "transition_levels": [{"charges": "+1/0", "above_valence_band_eV": null, "below_conduction_band_eV": null}]}, "structure": {"cell": {"a": 3.843, "c": 18.811}, "sites": [["Cu", "3a", 0, 0, 0], ["Ge", "3a", 0, 0, 0.4823], ["As", "3a", 0, 0, 0.8728], ["S", "3a", 0, 0, 0.3642]], "relaxed_in": "r²SCAN", "starting_structure": "a calculated one from the Alexandria database"}, "ground_state": {"method": "r²SCAN", "program": "our DFT code", "energy_above_hull_meV_per_atom": 0, "magnetic_order": "none"}, "notes_on_the_results": {"notes": ["VASP then ran HSE06 on three of the defect's structures and on the perfect cell, with the atoms held. Those are the states that were stable in r²SCAN or might become so, and the hybrid hasn't tested any other charge. The valence-band top is the perfect cell's highest level, moved by r²SCAN's step from its k-point to the true top, and the gap of 0.4 eV is HSE06's by our DFT code.", "As the Fermi level rises through the gap, the defect's charge goes from +1 to 0. (+1/0) isn't settled: at a charge of 0, not every starting structure settled in the search for a distortion that traps its electron. It isn't known whether the defect can turn negative.", "Counting from the valence-band top, the study from r²SCAN's energies, in the same gap, has (+1/0) not settled.", "At a charge of +1, it has 1 S at 2.39 Å and 3 As at 2.61 to 2.64 Å, where Ge had 1 S at 2.22 Å and 3 As at 2.47 Å.", "These further numbers aren't settled. By HSE06's own states, at +1, 0 and −1, (+1/0) lies 0.12 eV inside the conduction band.", "In r²SCAN the crystal's bands meet or nearly do, so its step to the valence-band top is rough."]}, "run_times": {"this_property": ["Our DFT code, r²SCAN single point, 2 runs (4 atoms): 3 s (108 k-points) and 12 s (2,916 k-points) on 4 vCPUs (AMD EPYC).", "Our DFT code, HSE06 single point with band energies, 3 runs (4 atoms, 196 k-points): from 29 s to 47 s (both of those: bands at 3 k-points) on 16 vCPUs (AMD EPYC), summing to 1.9 min.", "Our DFT code, HSE06 single point (4 atoms, 196 k-points): 29 s on 16 vCPUs (AMD EPYC).", "Our DFT code, r²SCAN single point with band energies (4 atoms, 256 k-points, bands at 4 k-points): 7 s on 4 vCPUs (AMD EPYC).", "Our DFT code, r²SCAN DFPT permittivity and Born charges with their ground state, stopped by an error (4 atoms, 108 k-points): 6 s on 16 vCPUs (AMD EPYC).", "Our DFT code, HSE06 DFPT permittivity and Born charges with their ground state (4 atoms, 108 k-points): 8.4 min on 16 vCPUs (AMD EPYC).", "Our DFT code, r²SCAN DFPT Γ-point phonons with their ground state (4 atoms, 108 k-points): 3.8 min on 4 vCPUs (AMD EPYC).", "pydefect, finite-size charge corrections, 11 runs: 1 to 3 s each on 4 vCPUs (AMD EPYC), summing to 25 s.", "Its runs, timed or not, include those on the perfect crystal, and the semilocal search for the defect's structures."]}}